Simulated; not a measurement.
{"formula": "BaIrO3", "space_group": "C2/m", "property": "surface energy and work function", "of": {"face": "(2 0 -1)", "terminations": ["Ba (out of BaO), with O at 0.08 Å, 2 O at 0.88 Å, BaO2 (out of BaO3) at 1.02 Å and Ir at 1.62 Å beneath it as cut", "O (out of BaO3), with Ba at 0.78 Å, O (out of BaO) at 1.02 Å and IrO2 at 1.27 Å beneath it as cut"]}, "method": {"name": "r²SCAN on a slab", "program": "dft", "known_error": "In our r²SCAN tests on four faces of Fe and Ni, work functions were 0.25 to 1.0 eV too low, and Fe's mean surface energy matched measurement; other magnets' are untested."}, "notes": ["The slab was started in the crystal's magnetic order, and no other was tried at the face.", "The surface stress is rough: in our test on one face of a metal, it went from 0.8 to 1.9 N/m with the mesh and the thickness.", "The cut isn't flat, but goes round some atoms.", "The cut breaks 29.8 Ba–O (2.63 to 3.18 Å) and 3.6 Ir–O (2.02 to 2.07 Å) bonds per nm², for the two new faces together.", "The slab's two sides differ, so its energy and stress are their means, and any pair of numbers is in the order of the terminations.", "The slab is bare and stoichiometric. A learned potential (PET-OMat) chose its cut and starting positions, from which r²SCAN relaxed it, with its middle held. A reconstruction may have been missed, and no other thickness was tried.", "The values leave out spin–orbit coupling.", "The remaining notes are on the crystal's structure and ground state.", "A real form can lie above another if it is made at high pressure or temperature. DFT can also misrank two forms, as r²SCAN puts rutile above anatase, and hcp Co above bcc.", "Without a U, r²SCAN can turn an insulating oxide or halide with moments into a metal.", "r²SCAN can give a metal moments that are too large, or that the real one lacks, and can choose the wrong order."], "caution": "The crystal's structure or ground state is in some doubt; see the notes after the results.", "values": {"mean_surface_energy_J_per_m2": 1.06, "work_function_eV": [2.89, 3.95], "mean_tensile_surface_stress_averaged_over_directions_N_per_m": -0.5, "outer_atoms_move_out_from_slab_middle_A": [{"Ba": -0.11}, {"O": -0.3}]}, "structure": {"cell": {"a": 10.096, "b": 5.751, "c": 14.897, "beta": 103.36}, "sites": [["Ba", "4i", 0.1342, 0, 0.4265], ["Ba", "4i", 0.2709, 0, 0.7482], ["Ba", "4i", 0.3523, 0, 0.0763], ["Ir", "2a", 0, 0, 0], ["Ir", "2d", 0, 0.5, 0.5], ["Ir", "4i", 0.0361, 0, 0.1742], ["Ir", "4i", 0.422, 0, 0.3257], ["O", "4i", 0.1428, 0, 0.9242], ["O", "4i", 0.2139, 0, 0.2705], ["O", "4i", 0.3855, 0, 0.5962], ["O", "8j", 0.0476, 0.2512, 0.762], ["O", "8j", 0.1024, 0.2313, 0.0938], ["O", "8j", 0.1141, 0.2602, 0.5836]], "relaxed_in": "r²SCAN", "starting_structure": "a measured one from the Crystallography Open Database", "slab": {"atoms": 90, "thickness_A": 15.1, "surface_cell": {"a": 5.75, "b": 14.86, "gamma": 78.8}}}, "ground_state": {"method": "r²SCAN", "program": "dft", "energy_above_hull_meV_per_atom": 11, "magnetic_order": "antiferromagnetic", "kind_of_order_is_decided_in_this_method": false}, "notes_on_the_results": {"notes": ["Another cut of this face gives 0.99 J/m², as the mean of its two sides.", "The remaining notes are on the crystal's structure and ground state.", "The crystal lies 11 meV per atom above another structure of this formula, one from our own calculations in space group Pnma.", "The magnetic order is undecided, since the lowest states are too close to rank with confidence."]}, "run_times": {"this_property": ["The learned potential PET-OMat, first guess at the structure, which DFT may not use (30 atoms): 12 s on 4 vCPUs (Intel Xeon).", "The learned potential PET-OMat, screening and relaxations of candidate slabs, 5 runs: from 9 s (at most 96 atoms) to 13 min (at most 96 atoms, 13 faces) on 16 vCPUs, summing to 25 min.", "r²SCAN relaxation in a fixed cell, 3 runs (90 atoms, 21 k-points, spin-polarised, cell with vacuum): from 2.2 h (9 steps) to 3.2 h (12 steps) on 16 vCPUs (AMD EPYC), summing to 8.6 h.", "r²SCAN relaxation in a fixed cell (120 atoms, 12 k-points, spin-polarised, cell with vacuum, 10 steps): 2.5 h on 32 vCPUs (AMD EPYC).", "r²SCAN single point, 4 runs (spin-polarised, cell with vacuum): from 25 min (90 atoms, 40 k-points) to 1.8 h (120 atoms, 24 k-points) on 32 vCPUs (AMD EPYC), summing to 3.4 h.", "r²SCAN single point, 3 runs (30 atoms, spin-polarised): from 17 min (520 k-points) to 45 min (560 k-points) on 16 vCPUs (AMD EPYC), summing to 82 min.", "r²SCAN single point with band energies (120 atoms, 24 k-points, bands at 14 k-points, spin-polarised, cell with vacuum): 2.6 h on 32 vCPUs (AMD EPYC).", "Together these used 439 vCPU-hours.", "These runs were for 4 cuts of its faces together."]}}